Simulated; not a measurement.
{"film": "amorphous InGaZnO₄ (cooled at 270 K/ps)", "defect": "an added O₂ molecule", "series": "O₂ molecules in amorphous InGaZnO₄ (cooled at 270 K/ps), from site to site", "method": "Plane-wave PAW DFT in our DFT code, at the one k-point (¼, ¼, ¼) and at the film's own fixed lattice. r²SCAN found the structures, with the middle of a smooth cutoff at 330 eV in the searches and then at 540 eV. HSE06, DD-PBE0 and HISS are single points at those structures, at 510 eV. DD-PBE0 has 1/ε∞ = 0.279 of exact exchange, by the film's calculated ε∞, and HISS is a double range-separated hybrid. An even number of electrons was relaxed without spin, and then tested for a lower magnetic state in r²SCAN, but not in the hybrids. \"HSE06, relaxed\" is no single point, but has each structure converged again in HSE06. At each charge DFT relaxed starting structures about the site. Where a first round of those gave a form of the wanted sort, with an even number of electrons, a learned potential proposed more. The lowest form of that sort was taken, which needn't be the lowest in the cell. Where hops were searched, it then settled, step by step, into any lower minimum that it reaches with its charge kept, either over less than 0.2 eV or, if that minimum is no hop away, by a way no higher than its lowest hop. The film wasn't annealed about it. The two added O stay bonded: as a molecule at 0, a superoxide at −1 and a peroxide at −2. Unlike other even forms, the molecule was relaxed with spin, as a triplet, and has to keep at least 1.4 of its spin of 2 on its own atoms. Two separate added O may lie lower, and so may the charge −4, as two oxide ions. The first starts lay within about 3.5 Å of the chosen O, and were followed wherever they relaxed to. No dispersion correction was added, which would lower a molecule's energy in the film. Its turning and rattling are treated as harmonic vibrations, which is crude in a wide void. A formation energy has the Fermi level at the same method's conduction edge, counts O from ½O₂ at rest, and has Kumagai and Oba's correction for a charge's images. A level (q/q′) is the Fermi level at which those charges' lowest forms tie. Unless they say otherwise, levels are counted from the same method's conduction edge in the perfect cell, with its atoms at rest, so a positive one is in the band. The valence edge is that cell's highest filled level, and a level under it means that the holes would rather be in the band. Two charges' forms may lie at different places, and what is calculated from both then includes the energy of that move. The edges are from a 2×2×2 mesh through Γ. Electrons that spread over more than a quarter of the atoms are the band's, and give no value. Atoms' charges and spins, lengths and harmonic wavenumbers are r²SCAN's, the last with all but the defect's own atoms held. A free energy adds the ideal gases, those atoms' modes and an O₂'s spin states, less the chosen O's three modes for each O of the film that those atoms include or replace, and no other change in the film's vibrations or edges. To see whether the glass itself had relaxed, each of r²SCAN's forms was undone and relaxed, which can miss a gain. A form one hop away wasn't, and may include one. It's the end of a hop that was recorded, and others may end lower. In, Ga and Zn count as bonded to O, F or N within 2.65, 2.35 and 2.5 Å, and to Cl within 0.35 more. Two anions are bonded within 2.1 Å, or 2.3 with Cl. A metal's count of O leaves out an added O₂. Its bond to O is broken or made if it passes that length by 0.15 Å on both sides. Coordinates are in Å from the middle of the defect's anions, or from the O that has most of a lone hole, as are a form's distances to the chosen site and to other forms. The film's change leaves out any atom that is added or taken out, with its bonds.", "film's_making": "The film is modelled by 8 cubic, periodic and stoichiometric cells of 168 atoms, with no surface and no hydrogen of their own. A learned potential cooled each from a melt, at 270 K/ps from 1,900 to 700 K, at no pressure. r²SCAN relaxed the cells to zero pressure, though a cube keeps a shear stress of about 1 GPa, and aged them: it put a vacancy (neutral, and +2) or a proton at each O, or a hydride beside each metal atom, relaxed, undid that and relaxed again, and kept any form that was over 0.04 eV lower with no O–O or metal–metal bond. A wider search can still find lower ones. A sputtered or ALD film isn't made so, and its structure may differ.", "known_errors": "At 30 sites of ten such defects in three compositions, r²SCAN's search was repeated with up to twice the starts and other random shakes. Of their 55 forms, 51 kept their energy within 0.05 eV. The other four differed by 0.3 to 0.5 eV (20 to 35% of r²SCAN's mean gap), two each way, so a search can miss a lower form. In cells four times as large, relaxed again in r²SCAN at the lower cutoff and with no new search, 55 formation energies moved by 0.13 eV, and 39 levels by 0.12 (root mean squares; both about 9% of that gap). Those of charged added O, of two holes and of two trapped electrons moved by up to 0.5. At the same structures, 16 r²SCAN levels differed in VASP by 0.04 eV, and 47 formation energies by 0.08 (root mean squares; 3 and 6% of that gap). From each method's conduction edge, 27 two-electron levels of added O, and of N, F or Cl in an O's place, lay on average 0.60 eV higher in r²SCAN than in the RPA with G₀W₀'s edge, and 0.42 higher in HSE06 (20 and 14% of G₀W₀'s gap). DD-PBE0's and HISS's differed from the RPA's by 2 and 4% of it (root mean squares).", "lab_check": "No energy or level of this defect in an amorphous film was compared with a measurement, so those and their trends with composition are unchecked. We found no sound measured energy of a peroxide of In, Ga or Zn. In crystals, the enthalpies of making Li₂O₂, SrO₂ and BaO₂ from their metals' oxides and O₂ were compared with measured ones, at 298 K and with r²SCAN's harmonic modes. HSE06's were too high by 0.29 eV for each added O (a root mean square; 49% of their size), which misses our bar of 0.2 eV, DD-PBE0's by 49%, HISS's by 41% and r²SCAN's by 27%. HSE06's changes between metals were off by 17% of the measured changes, within our bar of 50%. HSE06's gap of amorphous InGaZnO₄ is 21% under measured ones, and DD-PBE0's and HISS's are 8 to 9% over.", "cell": {"atoms": "In24 Ga24 Zn24 O96", "side_Å": 13.06, "film's_density_g/cm³": 5.75}, "site": "cell 1, site 74, an O that was chosen beside its cell's widest void", "cell's_gap_eV": {"r²SCAN": 1.52, "HSE06": 2.63, "DD-PBE0": 3.61, "HISS": 3.57, "HSE06, relaxed": 2.67}, "calculated_static_permittivity_in_the_correction": 12.3, "charges": [{"charge": "0", "starting_structures": "37", "it_is": "a triplet O₂ molecule", "bonds": ["O–O at 1.210 Å"], "its_anions": [{"atom": "O", "its_metals_(and_how_many_O_each_has)": "none", "Bader_charge_e": 0.0, "spin": 0.97}, {"atom": "O", "its_metals_(and_how_many_O_each_has)": "In at 2.59 Å (5 O)", "Bader_charge_e": -0.13, "spin": 0.85}], "from_the_chosen_site_Å": 2.68, "film's_change": {"furthest_move": "O by 1.94 Å", "move_over_0.5_Å": "7 O, 2 In, 1 Zn and 1 Ga", "bonds_broken": "2 In–O, 1 Ga–O and 2 Zn–O", "bonds_made": "3 In–O and 3 Zn–O"}, "its_own_atoms'_wavenumbers_cm⁻¹": [1529, 214, 169, 132, 120, 69], "to_add_for_a_free_energy_eV": {"against": "0.2 bar of O₂", "100 °C": 0.61}}, {"charge": "−1", "starting_structures": "14", "it_is": "a superoxide ion", "bonds": ["O–O at 1.330 Å"], "its_anions": [{"atom": "O", "its_metals_(and_how_many_O_each_has)": "none", "Bader_charge_e": -0.29, "spin": 0.6}, {"atom": "O", "its_metals_(and_how_many_O_each_has)": "In at 2.19 Å (5 O), In at 2.46 Å (6 O)", "Bader_charge_e": -0.5, "spin": 0.35}], "from_the_chosen_site_Å": 2.7, "film's_change": {"furthest_move": "O by 1.94 Å", "move_over_0.5_Å": "7 O, 2 In, 1 Zn and 1 Ga", "bonds_broken": "2 In–O, 1 Ga–O and 2 Zn–O", "bonds_made": "5 In–O and 3 Zn–O"}, "its_own_atoms'_wavenumbers_cm⁻¹": [1155, 421, 218, 179, 146, 111], "highest_filled_Kohn–Sham_level,_where_it's_over_the_valence_edge_and_lies_at_the_defect,_from_the_conduction_edge_eV": {"r²SCAN": -0.8, "HSE06": -2.03, "DD-PBE0": -3.05, "HISS": -3.15, "HSE06, relaxed": -1.93}, "of_which_the_images'_correction_in_r²SCAN_eV": 0.07, "to_add_for_a_free_energy_eV": {"against": "0.2 bar of O₂"}}, {"charge": "−2", "starting_structures": "40", "it_is": "a peroxide ion", "bonds": ["O–O at 1.474 Å"], "its_anions": [{"atom": "O", "its_metals_(and_how_many_O_each_has)": "In at 2.05 Å (5 O)", "Bader_charge_e": -0.67}, {"atom": "O", "its_metals_(and_how_many_O_each_has)": "In at 2.17 Å (5 O), Ga at 2.17 Å (5 O)", "Bader_charge_e": -0.72}], "from_the_chosen_site_Å": 2.9, "film's_change": {"furthest_move": "O by 1.96 Å", "move_over_0.5_Å": "10 O, 2 In, 1 Ga and 1 Zn", "bonds_broken": "2 In–O, 1 Ga–O and 2 Zn–O", "bonds_made": "4 In–O and 4 Zn–O"}, "atoms_within_3.5_Å_xyz": "O -0.34 0.24 -0.61; O 0.34 -0.24 0.61; In -0.54 2.23 -0.20; In -0.87 -1.74 1.60; Ga 0.93 1.15 2.17; O 1.60 2.16 0.61; O -2.03 -2.08 -0.27; O -0.81 2.07 2.04; O 0.08 -0.18 3.22; O 1.10 -2.52 1.81; In 3.35 0.49 0.15; O 2.92 -1.68 -0.71; O 0.34 2.56 -2.31", "its_own_atoms'_wavenumbers_cm⁻¹": [897, 508, 436, 246, 234, 118], "highest_filled_Kohn–Sham_level,_where_it's_over_the_valence_edge_and_lies_at_the_defect,_from_the_conduction_edge_eV": {"r²SCAN": -0.15, "HSE06": -1.28, "DD-PBE0": -2.28, "HISS": -2.28, "HSE06, relaxed": -1.22}, "of_which_the_images'_correction_in_r²SCAN_eV": 0.36, "to_add_for_a_free_energy_eV": {"against": "0.2 bar of O₂"}}], "between_the_charges'_forms_in_r²SCAN_Å": {"0 and −1": 0.5, "0 and −2": 1.0, "−1 and −2": 0.5}, "levels_from_the_conduction_edge_eV": {"(0/−2)": {"r²SCAN": -0.38, "HSE06": -0.58, "DD-PBE0": -0.99, "HISS": -0.99, "HSE06, relaxed": -0.59}, "(0/−1)": {"r²SCAN": -0.83, "HSE06": -1.07, "DD-PBE0": -1.48, "HISS": -1.52, "HSE06, relaxed": -1.06}, "(−1/−2)": {"r²SCAN": 0.08, "HSE06": -0.09, "DD-PBE0": -0.5, "HISS": -0.46, "HSE06, relaxed": -0.13}}, "correlation_energy_U,_the_second_electron's_level_less_the_first's_eV": {"r²SCAN": 0.91, "HSE06": 0.98, "DD-PBE0": 0.99, "HISS": 1.06, "HSE06, relaxed": 0.93}, "stablest_of_these_charges_at_the_conduction_edge,_before_any_hop": {"r²SCAN": "−1", "HSE06": "−2", "DD-PBE0": "−2", "HISS": "−2", "HSE06, relaxed": "−2"}, "those_methods_agree_on_it": false, "notes": ["At charge −2, in r²SCAN, the highest filled level lies over the conduction edge or within 0.3 eV of it, so in a larger cell the band may take its electrons."], "note_on_the_runs": "A run of rough relaxations has up to four, with the time of all and the steps of the longest.", "run_times": ["rough r²SCAN relaxations of a search, in our DFT code, 11 runs (168 to 170 atoms): 43 to 2,516 s each on 8 vCPUs (AMD EPYC, Intel Xeon).", "rough r²SCAN relaxations of a search, in our DFT code, 33 runs (168 to 170 atoms): 72 to 2,294 s each on 4 vCPUs (AMD EPYC, Intel Xeon).", "relaxations with a learned potential, and not DFT, 2 runs (170 atoms): 7 to 9 s each on one shared H100.", "r²SCAN relaxation and single point, in our DFT code (170 atoms): 1,047 s on 16 vCPUs (Intel Xeon).", "single points in HSE06, DD-PBE0, HISS, with the search for lower states, in our DFT code, 3 runs (170 atoms): 44 to 215 s each on one H100.", "HSE06 relaxation and single point, in our DFT code, 3 runs (170 atoms): 26 to 89 s each on one H100.", "r²SCAN force constants by finite differences, in our DFT code, 4 runs (168 to 170 atoms): 176 to 1,994 s each on 8 vCPUs (AMD EPYC, Intel Xeon).", "r²SCAN relaxation and single point, in our DFT code, 5 runs (168 to 170 atoms): 163 to 926 s each on 8 vCPUs (AMD EPYC, Intel Xeon).", "the molecule O₂ in each method, in our DFT code (2 atoms): 69 s on one H200.", "r²SCAN relaxation and single point, in our DFT code (168 atoms): 14 s on one H100.", "single points in HSE06, DD-PBE0, HISS, with the search for lower states, in our DFT code (168 atoms): 38 s on one H200.", "HSE06 relaxation and single point, in our DFT code (168 atoms): 26 s on one H200.", "single points in r²SCAN, HSE06, DD-PBE0, HISS, with the search for lower states, in our DFT code (168 atoms): 129 s on one H100.", "single points in HSE06, with the search for lower states, in our DFT code (168 atoms): 36 s on one H200."]}